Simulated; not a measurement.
{"material": "amorphous Dy₀.₆Er₀.₄O₁.₅ on 4H-SiC", "family": "amorphous insulators on GaN and silicon carbide", "design": {"channel": "4H-SiC", "host": "Dy", "guest": "Er", "share": 0.4, "nitrogen": 0}, "what": "one cell of amorphous Dy₀.₆Er₀.₄O₁.₅", "formula": "Dy24Er16O60", "method": "Quenched from the melt with the learned potential PET-MAD, which also gave the vibrations, and relaxed with its cell in r²SCAN (our DFT code). The gap with vibrations is from one snapshot, so its difference from the gap at rest is noisy. A gap is at Γ. It passes over one filled level for every 20 anions, and up to as many empty ones that are spread over fewer than ten atoms. The optical permittivity is from r²SCAN in VASP.", "check_against_measurements": {"summary": "Barriers for holes were compared with 18 photoemission values from three groups, mostly of simple oxides on GaN. A change of insulator within one group's values was 0.63 eV off, against 1.03 eV for predicting no change, but among the metal oxides alone it was hardly better than predicting no change. Barriers for electrons failed the same check (1.6 eV off, no better than no change), and oxynitrides, the interface's own dipole and the other properties are unchecked.", "properties": {"barrier for holes": {"bar": "missed, with an error in a change of 0.63 eV, where 0.5 was allowed and predicting no change gives 1.03", "least_change_taken_as_resolved": "0.65 eV"}}, "failed": {"barrier for electrons": "an error in a change of 1.63 eV, against a bar of 0.50 and 1.60 for predicting no change"}}, "known_limit": "Against 12 measured cases on GaN and SiC, ten of this method's conduction edges were within about 0.8 eV, as often high as low. MgO's was about 3 eV too low, and that of an oxide of Al and Ti 1.5 eV too high. So a change in the barrier for electrons between insulators was no better than predicting none. Where our DFT code holds a lanthanide's 4f shell in the core, it uses pslibrary's PAW files with an added f projector. That projector was set by agreement with VASP, so a repeat in VASP isn't wholly independent.", "caveats": ["The learned potential treated Dy as Y. DFT has Dy with its 4f shell in the core, so the edges leave out any 4f levels.", "The learned potential treated Er as Y. DFT has Er with its 4f shell in the core, so the edges leave out any 4f levels.", "By our own rule, a cell is partly crystallised if its cations' strongest Bragg peak is over half a perfect crystal's. Glassy ones have 0.15 to 0.4 of it, and some lie between.", "The hybrid's gaps of these glasses can miss those of real films by about 2 eV either way. Silica's is 9.9 eV against a measured 8.9 (Afanas'ev and Stesmans, 2000), and MgO's barriers on GaN are 2.3 eV for holes and 0.1 for electrons, against a measured 1.2 and 2.8 (Supardan and colleagues, 2019)."], "quench_ps": 13.8, "partly_crystallised": true, "density_g_cm3": 8.681, "optical_permittivity_zz": 3.859, "gap_ev": {"r2scan": 4.363, "hse06": 5.335, "dielectric_dependent_pbe0": 6.147, "dielectric_dependent_pbe0_with_vibrations": 6.022}, "cations": {"Dy": {"anions_around": 6.125, "median_bond_angstrom": 2.272}, "Er": {"anions_around": 6.312, "median_bond_angstrom": 2.253}}, "largest_force_left_ev_angstrom": 0.02, "structure_from_learned_potential": {"lattice_angstrom": [[11.436, 0.0, 0.0], [0.0, 11.436, 0.0], [0.0, 0.0, 11.436]], "sites_fractional": [["Dy", 0.2834, 0.8234, 0.057], ["O", 0.2755, 0.3732, 0.2234], ["O", 0.3147, 0.1568, 0.6458], ["Er", 0.9377, 0.5366, 0.699], ["Dy", 0.3133, 0.5644, 0.5887], ["Dy", 0.4761, 0.7567, 0.7906], ["Er", 0.6176, 0.2994, 0.2822], ["Dy", 0.8379, 0.8223, 0.4038], ["O", 0.5101, 0.1566, 0.3941], ["O", 0.2466, 0.4457, 0.7401], ["O", 0.1425, 0.934, 0.7078], ["Dy", 0.5883, 0.8774, 0.1745], ["O", 0.2208, 0.1081, 0.2543], ["Er", 0.6099, 0.1985, 0.0059], ["O", 0.1751, 0.1877, 0.9916], ["Er", 0.8129, 0.0795, 0.2168], ["Dy", 0.4435, 0.2724, 0.535], ["O", 0.5302, 0.4027, 0.4164], ["Dy", 0.0138, 0.2786, 0.9047], ["Er", 0.0034, 0.7722, 0.1512], ["O", 0.3542, 0.4538, 0.9765], ["O", 0.7014, 0.9452, 0.32], ["Er", 0.0717, 0.0567, 0.0873], ["O", 0.4509, 0.8806, 0.3373], ["Er", 0.3197, 0.2894, 0.0629], ["Dy", 0.1905, 0.5557, 0.9095], ["O", 0.7799, 0.4212, 0.3241], ["O", 0.8238, 0.6424, 0.8055], ["Er", 0.8991, 0.3648, 0.1684], ["Dy", 0.5421, 0.0491, 0.7621], ["Dy", 0.1662, 0.3003, 0.6229], ["O", 0.942, 0.9328, 0.2593], ["Er", 0.6658, 0.0698, 0.493], ["O", 0.8761, 0.3908, 0.8208], ["Dy", 0.4031, 0.0628, 0.26], ["Dy", 0.0891, 0.0008, 0.3647], ["O", 0.0863, 0.1835, 0.7555], ["Dy", 0.7379, 0.5175, 0.9163], ["O", 0.5494, 0.477, 0.189], ["O", 0.2174, 0.898, 0.4631], ["Dy", 0.0989, 0.7801, 0.5873], ["O", 0.2765, 0.3731, 0.4756], ["O", 0.1777, 0.9517, 0.9591], ["O", 0.6821, 0.6798, 0.4015], ["O", 0.758, 0.1842, 0.3691], ["Er", 0.296, 0.763, 0.3451], ["Dy", 0.1536, 0.2788, 0.3288], ["O", 0.1663, 0.8539, 0.219], ["O", 0.9902, 0.1792, 0.2278], ["O", 0.0123, 0.4012, 0.3187], ["O", 0.7706, 0.4221, 0.5932], ["O", 0.626, 0.7071, 0.1109], ["Er", 0.7184, 0.5854, 0.2335], ["O", 0.3521, 0.7012, 0.9289], ["O", 0.9022, 0.9174, 0.7682], ["Dy", 0.254, 0.0898, 0.8414], ["Dy", 0.3958, 0.4925, 0.3072], ["O", 0.4798, 0.2114, 0.1522], ["O", 0.4252, 0.2047, 0.8938], ["O", 0.5879, 0.1964, 0.6369], ["O", 0.5534, 0.5795, 0.8752], ["O", 0.0885, 0.6624, 0.7533], ["O", 0.0797, 0.4271, 0.9932], ["O", 0.6986, 0.125, 0.8482], ["O", 0.741, 0.2548, 0.1346], ["O", 0.5985, 0.6927, 0.6425], ["Dy", 0.4563, 0.4043, 0.8218], ["O", 0.9824, 0.9164, 0.5042], ["Dy", 0.3212, 0.953, 0.613], ["Dy", 0.006, 0.562, 0.4148], ["O", 0.3403, 0.75, 0.6442], ["Dy", 0.0569, 0.8313, 0.8642], ["O", 0.9453, 0.8903, 0.0168], ["Dy", 0.9848, 0.0511, 0.6445], ["O", 0.4234, 0.9452, 0.1078], ["O", 0.819, 0.5148, 0.0852], ["O", 0.7289, 0.8907, 0.5451], ["Er", 0.8786, 0.305, 0.4662], ["O", 0.1163, 0.7101, 0.008], ["O", 0.9245, 0.6784, 0.5538], ["Er", 0.5531, 0.7991, 0.4848], ["O", 0.0725, 0.1714, 0.486], ["O", 0.6863, 0.0165, 0.0783], ["O", 0.6397, 0.8819, 0.8207], ["O", 0.0193, 0.422, 0.5621], ["Er", 0.6235, 0.5286, 0.5317], ["O", 0.4737, 0.4513, 0.6381], ["O", 0.6329, 0.3534, 0.8827], ["Dy", 0.8006, 0.9834, 0.9248], ["O", 0.4245, 0.6339, 0.4404], ["O", 0.9239, 0.1323, 0.9912], ["Dy", 0.7391, 0.2778, 0.7296], ["O", 0.3864, 0.9492, 0.8008], ["O", 0.9092, 0.6731, 0.2868], ["O", 0.8334, 0.1637, 0.6016], ["Er", 0.4721, 0.5969, 0.0505], ["O", 0.348, 0.6598, 0.1899], ["O", 0.1717, 0.6454, 0.4587], ["Er", 0.7618, 0.7901, 0.7029], ["O", 0.5108, 0.9653, 0.5858]]}, "structure_after_r2scan": {"lattice_angstrom": [[11.23, -0.304, -0.355], [-0.304, 11.075, 0.368], [-0.355, 0.368, 11.621]], "sites_fractional": [["Dy", 0.2839, 0.803, 0.0452], ["O", 0.3042, 0.3949, 0.221], ["O", 0.3116, 0.1576, 0.6424], ["Er", 0.9336, 0.5306, 0.6885], ["Dy", 0.3088, 0.5626, 0.5754], ["Dy", 0.4684, 0.7549, 0.7781], ["Er", 0.6081, 0.3012, 0.2765], ["Dy", 0.8389, 0.8346, 0.4018], ["O", 0.4996, 0.1625, 0.3941], ["O", 0.2592, 0.4405, 0.7361], ["O", 0.1357, 0.9266, 0.7075], ["Dy", 0.5616, 0.8714, 0.1827], ["O", 0.2125, 0.1444, 0.2674], ["Er", 0.6046, 0.1931, 0.0067], ["O", 0.178, 0.1457, 0.0076], ["Er", 0.8041, 0.089, 0.2178], ["Dy", 0.4404, 0.2777, 0.5279], ["O", 0.5464, 0.4109, 0.4119], ["Dy", 0.0184, 0.2443, 0.9281], ["Er", 0.0061, 0.6814, 0.1327], ["O", 0.3761, 0.4413, 0.9689], ["O", 0.691, 0.9451, 0.3189], ["Er", 0.0647, 0.9859, 0.0958], ["O", 0.4384, 0.8916, 0.3387], ["Er", 0.2981, 0.2944, 0.0697], ["Dy", 0.2064, 0.54, 0.8921], ["O", 0.8204, 0.4392, 0.3309], ["O", 0.848, 0.6524, 0.8007], ["Er", 0.8992, 0.383, 0.1816], ["Dy", 0.5378, 0.0528, 0.7685], ["Dy", 0.165, 0.2948, 0.6313], ["O", 0.9484, 0.9693, 0.2631], ["Er", 0.6579, 0.0784, 0.5037], ["O", 0.8963, 0.3875, 0.8346], ["Dy", 0.3873, 0.0712, 0.2583], ["Dy", 0.0799, 0.0448, 0.383], ["O", 0.0836, 0.1755, 0.7715], ["Dy", 0.757, 0.5186, 0.9131], ["O", 0.5715, 0.4854, 0.1845], ["O", 0.2151, 0.9118, 0.4469], ["Dy", 0.1018, 0.7759, 0.5833], ["O", 0.2688, 0.3812, 0.4778], ["O", 0.157, 0.9213, 0.9496], ["O", 0.6666, 0.682, 0.3892], ["O", 0.7437, 0.1862, 0.3676], ["Er", 0.2771, 0.7728, 0.3409], ["Dy", 0.1619, 0.3321, 0.3207], ["O", 0.1562, 0.817, 0.1906], ["O", 0.9739, 0.2351, 0.2921], ["O", 0.0561, 0.4932, 0.2519], ["O", 0.7656, 0.4399, 0.6173], ["O", 0.6387, 0.726, 0.1011], ["Er", 0.728, 0.6075, 0.2308], ["O", 0.3572, 0.6872, 0.9215], ["O", 0.8868, 0.921, 0.7878], ["Dy", 0.2494, 0.0686, 0.8511], ["Dy", 0.4268, 0.5246, 0.2968], ["O", 0.4778, 0.2166, 0.1476], ["O", 0.436, 0.1892, 0.8802], ["O", 0.5876, 0.1986, 0.6365], ["O", 0.5722, 0.5836, 0.8723], ["O", 0.0919, 0.6466, 0.7447], ["O", 0.1292, 0.3857, 0.0002], ["O", 0.7032, 0.1176, 0.8626], ["O", 0.7371, 0.2702, 0.1354], ["O", 0.5894, 0.695, 0.636], ["Dy", 0.4619, 0.3936, 0.8157], ["O", 0.9813, 0.9247, 0.5102], ["Dy", 0.3154, 0.9578, 0.61], ["Dy", 0.985, 0.5643, 0.4084], ["O", 0.3205, 0.7488, 0.638], ["Dy", 0.0318, 0.7957, 0.8583], ["O", 0.9384, 0.8378, 0.0259], ["Dy", 0.9754, 0.0407, 0.6563], ["O", 0.3999, 0.956, 0.1064], ["O", 0.8439, 0.5497, 0.0856], ["O", 0.7316, 0.8966, 0.545], ["Er", 0.8902, 0.2805, 0.4617], ["O", 0.1195, 0.6689, 0.9922], ["O", 0.9212, 0.6773, 0.5445], ["Er", 0.5528, 0.8086, 0.476], ["O", 0.0562, 0.1776, 0.5115], ["O", 0.6707, 0.0169, 0.0855], ["O", 0.6337, 0.874, 0.8227], ["O", 0.013, 0.4191, 0.5532], ["Er", 0.6238, 0.536, 0.537], ["O", 0.4748, 0.4477, 0.6297], ["O", 0.6455, 0.3511, 0.8788], ["Dy", 0.7839, 0.9534, 0.9505], ["O", 0.4161, 0.6478, 0.4362], ["O", 0.9185, 0.1005, 0.0343], ["Dy", 0.7478, 0.2753, 0.7368], ["O", 0.3806, 0.9359, 0.8014], ["O", 0.9002, 0.6983, 0.2861], ["O", 0.8231, 0.1619, 0.6039], ["Er", 0.493, 0.5964, 0.0352], ["O", 0.3934, 0.6882, 0.179], ["O", 0.1629, 0.6507, 0.4549], ["Er", 0.7484, 0.7962, 0.7082], ["O", 0.5085, 0.9579, 0.5935]]}, "run_times": ["r²SCAN and HSE06 on the channel's crystal in our DFT code (8 atoms): 8 s on 16 vCPUs (Intel Xeon).", "melt, quench and vibrations of the glass with PET-MAD, 6 runs (100 atoms): 911 to 1,577 s each on 4 vCPUs (AMD EPYC, Intel Xeon).", "r²SCAN relaxation of the glass in our DFT code, 6 runs (100 atoms): 130 to 824 s each on 16 vCPUs (Intel Xeon).", "levels of the glass in our DFT code, once with HSE06 and twice with dielectric-dependent PBE0, 6 runs (100 atoms): 426 to 538 s each on 16 vCPUs (Intel Xeon).", "melt and quench of the insulator on the channel with PET-MAD, 10 runs (275 atoms): 798 to 2,029 s each on 16 vCPUs (AMD EPYC, Intel Xeon).", "r²SCAN relaxation of the stack in our DFT code, 10 runs (371 atoms): 338 to 924 s each on 16 vCPUs (Intel Xeon)."]}